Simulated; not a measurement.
{"formula": "MnPd2Pt8", "space_group": "C2/m", "property": "magnetic ground state among collinear orders", "method": {"name": "r²SCAN", "program": "dft", "known_error": "On metals of V to Ni other than oxides and halides in our tests, it told rightly whether a magnet has a net moment or is an antiferromagnet in 82 of 96, made strong magnets' net moments 14% too large on average, and gave moments to 13 of 22 that have no magnetic order. Its competing phases and elements may have used any of our builds. Put on one zero, their energies agreed within 0.13 meV per atom in nine of ten, but about one magnetic run in fifty ended in another state."}, "notes": ["The moments are spins alone, and a site's is that within a sphere whose radius is about 0.4 of its atom's shortest bond.", "A label such as Pt1 counts that element's sites, in the structure's order.", "The values with spin–orbit coupling rest on a further run, with no atom moved and the spins started along c. All the others leave it out.", "Plain r²SCAN's moments in the antiferromagnetic metals that we tested were about right where the measured ones are large, but 1 to 2 μB too high where those are about 2 μB or less. Plain r²SCAN also gives moments, small or large, to many metals that have no magnetic order."], "caution": "Some of these results are doubtful; see the notes after them.", "values": {"magnetic_order": "antiferromagnetic", "kind_of_order_is_decided_in_this_method": true, "net_moment_μB_per_formula_unit": 0.0, "site_moments_μB": {"Mn": [4.04, -4.04], "Pd": [0.03, -0.03], "Pt1": [0.11, -0.11], "Pt2": [0.04, -0.04], "Pt3": [0.16, -0.16], "Pt4": [0.1, -0.1]}, "with_spin_orbit": {"sizes_of_spin_moments_μB": {"Mn": 4.02, "Pt": {"from": 0.03, "to": 0.13}}}, "without_it_on_the_same_k_points": {"sizes_of_spin_moments_μB": {"Mn": 4.04, "Pt": {"from": 0.04, "to": 0.16}}}, "list_of_orders": [{"order": "the ground state's order (spins opposed in none of the Mn–Mn pairs at 3.89 Å, all at 6.23 Å and all at 7.35 Å)", "energy_meV_per_magnetic_atom": -18.2}, {"order": "spins opposed in none of the Mn–Mn pairs at 3.89 Å, none at 6.23 Å and half at 7.35 Å", "energy_meV_per_magnetic_atom": -8.5}, {"order": "spins opposed in none of the Mn–Mn pairs at 3.89 Å, all at 6.23 Å and half at 7.35 Å", "energy_meV_per_magnetic_atom": -3.4}, {"order": "parallel spins", "energy_meV_per_magnetic_atom": 0}, {"order": "spins opposed in all of the Mn–Mn pairs at 3.89 Å, none at 6.23 Å and 3/4 at 7.35 Å", "energy_meV_per_magnetic_atom": 17.1}]}, "structure": {"cell": {"a": 14.175, "b": 3.904, "c": 6.22, "beta": 105.2}, "sites": [["Mn", "2a", 0, 0, 0], ["Pd", "4i", 0.2762, 0, 0.3675], ["Pt", "4i", 0.0901, 0, 0.4417], ["Pt", "4i", 0.1807, 0, 0.9123], ["Pt", "4i", 0.3664, 0, 0.8244], ["Pt", "4i", 0.4548, 0, 0.2727]], "relaxed_in": "r²SCAN", "starting_structure": "a calculated one from the Alexandria database"}, "ground_state": {"method": "r²SCAN", "program": "dft", "energy_above_hull_meV_per_atom": 9}, "notes_on_the_results": {"notes": ["By their coarse meshes of k-points, the list's energies can be several meV off.", "Spins are parallel out to 3.90 Å, and opposed in all of the Mn–Mn pairs at 6.22 Å and in all at 7.35 Å.", "This is the lowest state found from six collinear starts. The list's distances and energies, per Mn, are from rougher runs with fewer k-points, on the structure relaxed from parallel spins. With the two compared states relaxed and with the full k-points, this state lies 17.5 meV per Mn below parallel spins. The list leaves out further states, from +22 up."]}}